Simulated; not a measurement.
{"formula": "MnCo5", "space_group": "P-62m", "property": "relaxed structure and formation energy", "method": {"name": "r²SCAN", "program": "dft", "known_error": "On magnetic metals in our tests, it missed measured formation enthalpies by 0.08 eV per atom and volumes by 2% on average. Its competing phases and elements may have used one too. Put on one zero, their energies agreed within 0.13 meV per atom in nine of ten, but about one magnetic run in fifty ended in another state."}, "notes": ["A learned potential took the relaxation's first steps, and DFT finished it. No distortion of lower symmetry was looked for, except any that an order of spins or orbitals brings, so the crystal may be unstable against one.", "The hull is built from a list of measured and predicted phases of these elements, in the same method. Most of those were relaxed by a learned potential and then loosely by DFT, which in a few left the potential's cell as it was.", "In our tests the cohesive energies of 22 transition metals missed by 0.4 eV per atom on average, and a compound carries its elements' errors in proportion.", "The states at the Fermi level are averaged over about 0.1 eV.", "A label such as Co1 counts that element's sites, in the structure's order.", "The formation energy is relative to antiferromagnetic δ-Mn (lower in r²SCAN than its usual form) and ferromagnetic fcc Co (lower in r²SCAN than its usual form).", "Our list of phases has no other structure of this formula, so none was compared.", "r²SCAN puts the magnetic metals Cr, Fe and Co too low in energy beside many of their compounds, so one that has been made can seem unstable, most of all where that element is among its competing phases. In our tests, the formation energies of CoSb, Co₂P, Zr₂Co, HfCo₂, FeGe, FeSi and Cr₃Si lay about 0.1 to 0.2 eV per atom above measured ones, but those of Pt's alloys with Cr or Fe (CrPt₃, FePt, FePt₃ and Fe₃Pt) lay about as far below.", "r²SCAN can give a metal moments that are too large, or that the real one lacks, and can choose the wrong order."], "values": {"formation_energy_eV_per_atom": 0.085, "energy_above_hull_meV_per_atom": 160, "cohesive_energy_eV_per_atom": 4.39, "band_gap_eV": 0.0, "states_at_fermi_level_per_eV_per_atom": 0.71, "unenhanced_sommerfeld_coefficient_mJ_per_K2_per_mol_of_atoms": 1.68, "density_g_per_cm3": 8.6, "volume_Å3_per_atom": 11.25, "magnetic_order": "ferromagnetic", "kind_of_order_is_decided_in_this_method": true, "net_moment_μB_per_formula_unit": 12.53, "dimensions_of_bonding": 3, "is_polar": false, "nearest_neighbours_Å": {"Co–Co": 2.48, "Mn–Co": 2.49}, "neighbours": {"Mn": "12 Co (6 at 2.49 and 6 at 2.55 Å) [anticuboctahedron]", "Co1": "9 Co (3 at 2.49 and 6 at 2.54 Å) and 3 Mn at 2.49 Å [anticuboctahedron]", "Co2": "10 Co (4 at 2.48, 2 at 2.51 and 4 at 2.54 Å) and 2 Mn at 2.55 Å [anticuboctahedron]"}, "lowest_mixture_of_other_formulas": [{"formula": "MnCo2", "space_group": "Cmmm", "share_of_atoms": 0.5, "formation_energy_eV_per_atom": -0.151, "structure_is_from": "our own calculations"}, {"formula": "Co", "share_of_atoms": 0.5}], "energy_above_that_mixture_meV_per_atom": 160}, "structure": {"cell": {"a": 4.308, "c": 4.198}, "sites": [["Mn", "1a", 0, 0, 0], ["Co", "2c", "1/3", "2/3", 0], ["Co", "3g", 0.336, 0, 0.5]], "relaxed_in": "r²SCAN", "before_relaxation": {"source": "a calculated one from the Alexandria database", "space_group": "P-62m", "cell": {"a": 4.336, "c": 3.987}, "sites": [["Mn", "1a", 0, 0, 0], ["Co", "2c", "1/3", "2/3", 0], ["Co", "3g", 0.3392, 0, 0.5]]}}, "run_times": {"relaxation_and_ground_state": ["The learned potential PET-OMat, first guess at the structure, which DFT may not use (6 atoms): 9 s on 4 vCPUs (AMD EPYC).", "r²SCAN single point, 13 runs (spin-polarised): from 11 s (6 atoms, 810 k-points, light settings) to 2.9 min (24 atoms, 360 k-points, light settings) on 4 vCPUs, summing to 7.4 min.", "r²SCAN single point, 3 runs (12 atoms, spin-polarised, light settings): from 10 s to 36 s (both of those: 500 k-points) on 16 vCPUs, summing to 61 s.", "r²SCAN relaxation (6 atoms, 810 k-points, spin-polarised, 9 steps): 23 s on 4 vCPUs (AMD EPYC 9R45).", "r²SCAN relaxation, 2 runs (spin-polarised): 8 s (6 atoms, 9×9×9 k-mesh, 6 steps) and 75 s (24 atoms, 140 k-points, 10 steps) on 16 vCPUs (AMD EPYC).", "r²SCAN single point with band energies (6 atoms, 12×12×12 k-mesh, bands at 255 k-points, spin-polarised): 2.3 min on 4 vCPUs (AMD EPYC 7R43).", "Together these used 80 vCPU-minutes."]}}